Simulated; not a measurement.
{"formula": "TiIr4Zn2Ge", "space_group": "P4/mmm", "property": "Bader charges", "method": {"name": "r²SCAN, with Bader's analysis of the density", "program": "our DFT code", "known_error": "In our tests on over 100 crystals, our DFT code's and VASP's mean charges of an element differed by 0.01 e in the median, and by about 0.3 e at most, in perchlorates, where our DFT code's match a calculation with all the electrons."}, "notes": ["Sites are numbered by element in the order of the structure's list, and are given only where an element's atoms differ by 0.05 e or more.", "A Bader charge is not an oxidation state: in a salt it's usually smaller, and in an alloy it also counts how the atoms share the space.", "Our own script averages the atoms' charges, and gives any maximum of the density on a bond between two like atoms of a non-metal or metalloid to those atoms.", "Electrons between the atoms, as in an electride, count as an atom's unless the density has a maximum there.", "The values leave out spin–orbit coupling."], "structure": {"cell": {"a": 4.233, "c": 6.192}, "sites": [["Ti", "1a", 0, 0, 0], ["Ir", "4i", 0, 0.5, 0.2571], ["Zn", "1b", 0, 0, 0.5], ["Zn", "1c", 0.5, 0.5, 0], ["Ge", "1d", 0.5, 0.5, 0.5]], "relaxed_in": "r²SCAN", "starting_structure": "a calculated one from the Open Quantum Materials Database"}, "values": {"mean_charges_e": {"Ti": 1.62, "Ir": -0.88, "Zn": 0.59, "Ge": 0.71}, "charges_of_unlike_sites_e": {"Zn1": 0.64, "Zn2": 0.54}, "mean_basin_volumes_Å3": {"Ti": 8.5, "Ir": 18.1, "Zn": 9.6, "Ge": 11.0}}, "ground_state": {"method": "r²SCAN", "program": "our DFT code", "energy_above_hull_meV_per_atom": 35, "magnetic_order": "none"}, "run_times": {"this_property": ["Our DFT code, r²SCAN single point with Bader charges (8 atoms, 810 k-points): 26 s on 4 vCPUs (AMD EPYC)."]}}